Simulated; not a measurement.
{"formula": "Y2Rh2Ag", "space_group": "P4/mbm", "property": "relaxed structure and formation energy", "method": {"name": "r²SCAN", "program": "dft", "known_error": "On alloys and other crystals with few anions or none in our tests, it missed measured formation enthalpies by 0.05 eV per atom and volumes by 1.5% on average. Its competing phases and elements may have used any of our builds. Put on one zero, their energies agreed within 0.13 meV per atom in nine of ten, but about one magnetic run in fifty ended in another state."}, "notes": ["A learned potential took the relaxation's first steps, and DFT finished it. No distortion of lower symmetry was looked for, except any that an order of spins or orbitals brings, so the crystal may be unstable against one.", "The hull is built from a list of measured and predicted phases of these elements, in the same method. Most of those were relaxed by a learned potential and then loosely by DFT, which in a few left the potential's cell as it was.", "In our tests the cohesive energies of 22 transition metals missed by 0.4 eV per atom on average, and a compound carries its elements' errors in proportion.", "The states at the Fermi level are averaged over about 0.1 eV.", "The formation energy is relative to hcp Y (ferromagnetic in r²SCAN, unlike the real metal; the moments lower that metal by about 40 meV per Y atom), fcc Rh and fcc Ag.", "Our list of phases has no other structure of this formula, so none was compared."], "values": {"formation_energy_eV_per_atom": -0.658, "energy_above_hull_meV_per_atom": 42, "cohesive_energy_eV_per_atom": 5.06, "band_gap_eV": 0.0, "states_at_fermi_level_per_eV_per_atom": 0.52, "unenhanced_sommerfeld_coefficient_mJ_per_K2_per_mol_of_atoms": 1.23, "density_g_per_cm3": 8.04, "volume_Å3_per_atom": 20.3, "magnetic_order": "none", "dimensions_of_bonding": 3, "is_polar": false, "nearest_neighbours_Å": {"Y–Rh": 2.78, "Rh–Ag": 2.87}, "neighbours": {"Y": "6 Rh (2 at 2.78 and 4 at 2.92 Å), 4 Ag at 3.31 Å and 1 Y at 3.53 Å", "Rh": "6 Y (2 at 2.78 and 4 at 2.92 Å), 1 Rh at 2.78 Å and 2 Ag at 2.87 Å", "Ag": "4 Rh at 2.87 Å and 8 Y at 3.31 Å"}, "shortest_distances_of_other_pairs_Å": {"Ag–Ag": 3.74}, "lowest_mixture_of_other_formulas": [{"formula": "YRh", "space_group": "Pm-3m", "share_of_atoms": 0.8, "formation_energy_eV_per_atom": -0.874, "structure_is_from": "the Materials Project"}, {"formula": "Ag", "share_of_atoms": 0.2}], "energy_above_that_mixture_meV_per_atom": 42}, "structure": {"cell": {"a": 7.364, "c": 3.744}, "sites": [["Y", "4g", 0.1694, 0.6694, 0], ["Rh", "4h", 0.3665, 0.8665, 0.5], ["Ag", "2b", 0, 0, 0.5]], "relaxed_in": "r²SCAN", "before_relaxation": {"source": "a calculated one from the Alexandria database", "space_group": "P4/mbm", "cell": {"a": 7.388, "c": 3.808}, "sites": [["Y", "4g", 0.1696, 0.6696, 0], ["Rh", "4h", 0.367, 0.867, 0.5], ["Ag", "2b", 0, 0, 0.5]]}}, "notes_on_the_results": {"notes": ["No lower state came from starting with parallel or opposed spins."]}, "run_times": {"relaxation_and_ground_state": ["The learned potential PET-MAD, first guess at the structure, which DFT may not use (10 atoms): 11 s on 4 vCPUs (AMD EPYC).", "r²SCAN single point, 9 runs (10 atoms): from 8 s (160 k-points, light settings) to 29 s (160 k-points, spin-polarised, light settings) on 4 vCPUs (AMD EPYC), summing to 2.3 min.", "r²SCAN single point, 3 runs (20 atoms, 96 k-points, spin-polarised, light settings): 12 to 15 s each on 16 vCPUs (AMD EPYC), summing to 41 s.", "r²SCAN relaxation (10 atoms, 180 k-points, 6 steps): 20 s on 4 vCPUs (AMD EPYC).", "r²SCAN relaxation (10 atoms, 448 k-points, 5 steps): 14 s on 16 vCPUs (AMD EPYC).", "r²SCAN single point with band energies (10 atoms, 216 k-points, bands at 127 k-points): 10 s on 16 vCPUs (AMD EPYC).", "Together these used 29 vCPU-minutes."]}}